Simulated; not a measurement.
{"material": "amorphous SiO₂/largely crystalline HfO₂ with an oxide layer of 75% Ti and 25% C", "family": "dipole layers between amorphous silica and largely crystalline hafnia", "design": {"dopant": "Ti", "codopant": "C", "share": 25}, "added_cations_1e14_per_cm2": {"C": 1.81, "Ti": 5.44}, "method": "Learned potentials made this structure. NEP89 quenched the two films, and PET-MAD relaxed them, and then, with every mass set to 25 u, melted the middle of the stack at 5000 K, held it at 3200 K for 4.5 ps, cooled it to 1400 K in 9 ps and then to 100 K, and relaxed it. r²SCAN at 500 eV (PAW, Γ point, dipole correction) then relaxed it for up to 12 steps, towards 0.12 eV/Å. Atoms tagged 0 stayed where the potentials put them, and those tagged 2 moved as one body. The undoped stacks' and crystalline oxides' values were calculated beforehand in the DFT code, with the same PAW files. A threshold shift is the vacuum step of a blank, which is the same stack with a layer of HfO₂, less this stack's. In trials with C alone, no chain of bonds joined the silica to the hafnia in 12 of 16 cells. The shift of such a cell is that of two separate faces with the oxide between them, and not of a bonded gate stack. About half of the carbon was free CO₂.", "check_against_measurements": "This method missed its check: for six elements, differences between mean shifts were 0.32 V off, where 0.25 was allowed and predicting no change gives 0.44. That supports a large change's direction, and not its size. The other quantities are unchecked. No measured shift was compared for C. Measured with Ti alone, in other stacks: about +0.25 V for 1 nm of its oxide (Maeng et al., Applied Physics Letters 96, 082905, 2010).", "limits": "There is no silicon channel, gate metal or fixed charge, and the layer was put at the interface by hand. The potentials have no explicit long-range electrostatics. PET-MAD's energies favour large dipoles more than r²SCAN's do, so it probably exaggerates differences between layers. The slab's free faces can set its gap. The melt's height is fixed by an assumed volume for each oxide, which the added thickness mostly repeats.", "note": "This is one small glass. Its step scatters from glass to glass by 0.6 to 1.2 V, depending on the layer, so only the mean of many is a prediction. A state's shares are as the DFT code divides it among the atoms, and another division would give other shares.", "zero_of_the_shifts": "The blank only adds HfO₂ to HfO₂, which should shift nothing, yet its vacuum step lies 0.26 ± 0.05 V from that of the stack with no layer, for an unknown cause. So the zero of these shifts is unsure by about that much, and those from the blank were mostly more negative than the measured ones. This layer's mean shift is negative from the blank and positive from the stack with no layer, so the calculation doesn't show which way it moves a threshold.", "threshold_shift_of_all_cells_V": {"mean": -0.143, "standard_error": 0.059, "cells": 124, "mean_from_the_stack_with_no_layer": 0.131}, "r2SCAN": {"vacuum_step_hafnia_less_silica_eV": -0.963, "slab_gap_eV": 3.269, "highest_filled_state_shares": {"O": 0.95, "Si": 0.0, "Hf": 0.05, "Ti": 0.0, "C": 0.0}, "lowest_empty_state_shares": {"O": 0.22, "Si": 0.02, "Hf": 0.01, "Ti": 0.75, "C": 0.0}, "threshold_shift_V": -0.697, "largest_force_left_eV_per_angstrom": 0.067, "dopants": {"C": {"effective_coordination_number": 2.96, "oxygen_bond_angstrom": 1.275, "share_of_its_oxygens_on_Si": 0.17, "share_of_its_oxygens_on_Hf": 0.5}, "Ti": {"effective_coordination_number": 4.37, "oxygen_bond_angstrom": 1.867, "share_of_its_oxygens_on_Si": 0.38, "share_of_its_oxygens_on_Hf": 0.46}}, "Si_O_Si_bridges": 42, "oxygens_on_one_Si": 12, "O_O_bonds": 0}, "structure_from_the_learned_potentials": {"cell_angstrom": [10.5, 10.5, 29.0], "elements": "O O O O O O Si O O O O Si O Si O O O O O O Si Si O O O Si O O Si Si O O Si O O O Si Si O O O Si O Si O Si O O O O O Si Si Si O O Si Si O Si O Si O Si O O O Si O O O Si O Hf Hf O O Hf O Hf Hf O O Hf O O Hf O O O O O Hf Hf Hf O O O O O O Hf O Hf O O O Hf O Hf O Hf Hf Hf O O Hf O O O O O O Hf O O O O O O O O Hf O O O Hf Hf O O Hf Hf O O Ti O O Ti Ti O O O O Ti O O O O O C Ti Ti O O O O O C", "tags": "011100101001001010101011100101000010110010110100011001110010010011011101122211221122222221111111222122221222111221111121211112221121122121222111111111111111111111111111", "positions_angstrom": [[5.513, 0.102, 5.412], [9.414, 0.788, 9.649], [3.728, 8.768, 13.587], [6.688, 6.874, 9.799], [1.048, 9.253, 6.175], [4.401, 6.578, 8.3], [4.344, 3.472, 9.511], [0.268, 1.223, 5.37], [2.319, 8.227, 11.309], [9.171, 1.807, 7.357], [7.974, 6.078, 5.242], [3.454, 1.104, 10.81], [6.774, 4.021, 6.221], [9.333, 6.546, 7.984], [4.315, 0.201, 11.865], [2.059, 8.61, 8.489], [8.353, 8.963, 10.382], [5.366, 3.629, 8.302], [9.274, 6.619, 9.611], [2.837, 3.448, 8.862], [5.353, 7.567, 9.193], [8.251, 4.642, 6.021], [4.335, 4.491, 10.79], [7.989, 7.056, 12.067], [4.464, 4.813, 15.503], [6.03, 10.327, 8.426], [4.247, 4.987, 6.258], [6.196, 10.478, 10.033], [10.263, 1.562, 8.509], [1.901, 9.112, 10.019], [8.074, 7.434, 7.429], [4.642, 2.486, 6.003], [9.298, 1.867, 5.736], [9.106, 3.44, 5.299], [9.481, 0.105, 12.227], [2.879, 0.58, 5.911], [5.387, 9.653, 11.206], [1.679, 2.336, 14.278], [4.71, 0.629, 7.885], [7.489, 8.835, 5.316], [2.71, 1.06, 14.382], [4.408, 0.924, 6.295], [2.675, 3.452, 13.509], [9.648, 0.748, 13.727], [7.22, 0.104, 7.372], [2.658, 7.8, 12.829], [5.75, 8.758, 8.188], [9.016, 5.047, 7.41], [2.831, 7.26, 6.354], [1.394, 7.804, 13.822], [0.353, 9.327, 10.324], [1.318, 0.357, 6.291], [1.547, 7.996, 7.081], [1.662, 3.279, 9.997], [2.228, 2.161, 11.114], [1.565, 4.598, 10.953], [7.268, 7.373, 5.996], [4.265, 6.544, 6.678], [6.318, 9.078, 12.365], [5.257, 3.793, 6.69], [1.049, 0.831, 7.828], [7.011, 7.827, 13.133], [5.643, 7.14, 6.036], [7.098, 10.354, 5.76], [4.599, 2.023, 10.164], [2.731, 10.489, 9.923], [0.276, 7.023, 7.364], [9.494, 10.071, 10.7], [0.458, 8.041, 16.978], [0.298, 2.9, 9.264], [8.124, 0.929, 5.098], [8.095, 7.361, 10.468], [0.009, 7.79, 19.414], [0.416, 1.904, 23.471], [0.417, 7.158, 23.469], [5.669, 3.057, 23.892], [0.413, 10.196, 18.186], [5.497, 3.328, 18.019], [9.17, 8.308, 23.894], [9.167, 9.744, 22.365], [0.418, 0.936, 19.744], [9.179, 10.104, 20.159], [2.161, 8.306, 23.895], [7.416, 7.16, 23.474], [7.416, 0.654, 21.884], [3.916, 0.654, 21.882], [2.167, 4.493, 22.372], [5.667, 8.308, 23.902], [9.167, 5.866, 23.843], [5.256, 2.431, 13.948], [5.409, 1.832, 19.393], [8.641, 5.374, 17.861], [5.914, 8.746, 18.509], [1.947, 8.8, 18.265], [7.45, 1.103, 19.771], [5.417, 7.145, 19.658], [7.42, 3.38, 22.078], [3.916, 5.906, 21.887], [0.42, 5.897, 21.89], [7.422, 10.259, 18.282], [0.418, 3.371, 22.08], [3.916, 7.156, 23.474], [5.664, 0.616, 23.839], [2.165, 9.741, 22.364], [9.55, 7.599, 14.86], [0.416, 8.621, 22.071], [2.169, 5.864, 23.844], [5.668, 4.497, 22.368], [5.332, 0.063, 15.315], [3.899, 0.533, 19.791], [2.465, 7.018, 19.048], [5.666, 9.745, 22.37], [9.17, 4.495, 22.371], [7.216, 5.817, 19.502], [5.666, 4.598, 20.228], [9.191, 4.912, 20.157], [2.025, 3.182, 17.774], [5.71, 9.98, 20.276], [2.164, 3.053, 23.9], [0.637, 4.646, 18.247], [3.917, 3.379, 22.083], [10.373, 10.196, 14.746], [7.519, 2.974, 18.677], [3.918, 5.756, 19.764], [2.17, 4.808, 20.386], [9.165, 0.614, 23.838], [3.917, 8.628, 22.085], [0.416, 0.647, 21.886], [6.31, 2.648, 16.266], [9.278, 2.144, 20.078], [7.415, 5.907, 21.89], [3.657, 4.352, 18.351], [9.252, 8.926, 18.356], [9.167, 3.056, 23.897], [5.665, 5.866, 23.842], [3.932, 9.6, 18.365], [7.417, 1.91, 23.467], [0.594, 5.948, 19.758], [7.416, 8.628, 22.083], [2.165, 0.611, 23.836], [3.916, 1.906, 23.468], [5.904, 6.162, 15.865], [2.081, 9.909, 20.195], [9.043, 3.726, 16.526], [9.385, 3.5, 18.611], [6.116, 6.812, 13.963], [8.352, 8.683, 16.414], [3.009, 4.65, 12.062], [3.66, 10.038, 14.895], [1.784, 3.058, 15.73], [2.454, 9.277, 16.091], [7.755, 8.745, 14.308], [3.894, 2.388, 16.896], [4.064, 3.12, 15.186], [7.723, 7.694, 18.965], [5.489, 7.809, 16.791], [7.858, 5.467, 15.746], [0.242, 2.0, 13.654], [4.7, 8.358, 10.464], [8.501, 4.85, 16.658], [6.471, 1.497, 14.92], [0.71, 8.65, 15.277], [0.181, 2.245, 18.098], [6.132, 5.275, 17.786], [2.369, 1.843, 19.313], [8.199, 1.231, 14.253], [3.206, 6.267, 12.734], [8.58, 8.308, 15.236]]}, "structure_after_r2SCAN": {"cell_angstrom": [10.5, 10.5, 29.0], "elements": "O O O O O O Si O O O O Si O Si O O O O O O Si Si O O O Si O O Si Si O O Si O O O Si Si O O O Si O Si O Si O O O O O Si Si Si O O Si Si O Si O Si O Si O O O Si O O O Si O Hf Hf O O Hf O Hf Hf O O Hf O O Hf O O O O O Hf Hf Hf O O O O O O Hf O Hf O O O Hf O Hf O Hf Hf Hf O O Hf O O O O O O Hf O O O O O O O O Hf O O O Hf Hf O O Hf Hf O O Ti O O Ti Ti O O O O Ti O O O O O C Ti Ti O O O O O C", "tags": "011100101001001010101011100101000010110010110100011001110010010011011101122211221122222221111111222122221222111221111121211112221121122121222111111111111111111111111111", "positions_angstrom": [[5.513, 0.102, 5.412], [9.442, 0.77, 9.641], [3.722, 8.742, 13.487], [6.675, 6.858, 9.787], [1.048, 9.253, 6.175], [4.401, 6.578, 8.3], [4.343, 3.45, 9.503], [0.268, 1.223, 5.37], [2.307, 8.09, 11.255], [9.171, 1.807, 7.357], [7.974, 6.078, 5.242], [3.433, 1.083, 10.807], [6.774, 4.021, 6.221], [9.333, 6.546, 7.984], [4.316, 0.204, 11.862], [2.059, 8.61, 8.489], [8.335, 8.952, 10.283], [5.366, 3.629, 8.302], [9.275, 6.591, 9.602], [2.837, 3.448, 8.862], [5.348, 7.569, 9.19], [8.251, 4.642, 6.021], [4.363, 4.462, 10.78], [8.032, 7.062, 12.02], [4.498, 4.709, 15.359], [6.03, 10.327, 8.426], [4.247, 4.987, 6.258], [6.191, 10.489, 10.027], [10.263, 1.562, 8.509], [1.888, 9.055, 10.028], [8.074, 7.434, 7.429], [4.642, 2.486, 6.003], [9.298, 1.867, 5.736], [9.106, 3.44, 5.299], [9.446, 0.05, 12.183], [2.879, 0.58, 5.911], [5.377, 9.656, 11.189], [1.687, 2.281, 14.188], [4.71, 0.629, 7.885], [7.489, 8.835, 5.316], [2.712, 1.004, 14.3], [4.408, 0.924, 6.295], [2.709, 3.374, 13.422], [9.669, 0.702, 13.663], [7.22, 0.104, 7.372], [2.68, 7.717, 12.781], [5.75, 8.758, 8.188], [9.016, 5.047, 7.41], [2.831, 7.26, 6.354], [1.417, 7.669, 13.767], [0.343, 9.262, 10.34], [1.318, 0.357, 6.291], [1.547, 7.996, 7.081], [1.653, 3.277, 9.983], [2.199, 2.138, 11.076], [1.587, 4.599, 10.937], [7.268, 7.373, 5.996], [4.265, 6.544, 6.678], [6.323, 9.055, 12.316], [5.257, 3.793, 6.69], [1.049, 0.831, 7.828], [7.002, 7.786, 13.06], [5.643, 7.14, 6.036], [7.098, 10.354, 5.76], [4.569, 1.996, 10.142], [2.703, 10.438, 9.971], [0.276, 7.023, 7.364], [9.486, 10.03, 10.661], [0.489, 7.933, 16.857], [0.288, 2.915, 9.243], [8.124, 0.929, 5.098], [8.093, 7.352, 10.427], [0.066, 7.758, 19.288], [0.446, 1.86, 23.297], [0.446, 7.115, 23.295], [5.698, 3.013, 23.718], [0.446, 10.146, 18.022], [5.514, 3.281, 17.904], [9.2, 8.264, 23.72], [9.197, 9.7, 22.191], [0.456, 0.894, 19.577], [9.207, 10.064, 19.999], [2.191, 8.262, 23.721], [7.446, 7.116, 23.3], [7.445, 0.611, 21.71], [3.945, 0.61, 21.708], [2.196, 4.449, 22.198], [5.696, 8.264, 23.727], [9.196, 5.822, 23.668], [5.288, 2.312, 13.842], [5.441, 1.793, 19.27], [8.663, 5.324, 17.686], [5.947, 8.702, 18.339], [1.984, 8.745, 18.119], [7.48, 1.061, 19.61], [5.451, 7.094, 19.471], [7.449, 3.337, 21.904], [3.946, 5.862, 21.713], [0.449, 5.853, 21.715], [7.447, 10.224, 18.127], [0.448, 3.328, 21.906], [3.945, 7.113, 23.299], [5.693, 0.573, 23.665], [2.195, 9.698, 22.19], [9.537, 7.566, 14.711], [0.446, 8.577, 21.897], [2.199, 5.82, 23.67], [5.698, 4.453, 22.194], [5.339, -0.021, 15.266], [3.932, 0.48, 19.624], [2.489, 6.953, 18.868], [5.696, 9.701, 22.196], [9.2, 4.451, 22.197], [7.248, 5.778, 19.336], [5.692, 4.549, 20.047], [9.221, 4.868, 19.982], [2.052, 3.154, 17.657], [5.736, 9.924, 20.102], [2.194, 3.01, 23.726], [0.647, 4.606, 18.074], [3.946, 3.336, 21.909], [10.417, 10.146, 14.652], [7.55, 2.926, 18.517], [3.946, 5.72, 19.601], [2.196, 4.745, 20.201], [9.195, 0.57, 23.664], [3.947, 8.584, 21.91], [0.445, 0.604, 21.712], [6.332, 2.549, 16.166], [9.308, 2.101, 19.915], [7.445, 5.863, 21.716], [3.697, 4.318, 18.188], [9.291, 8.878, 18.24], [9.196, 3.012, 23.723], [5.694, 5.822, 23.668], [3.968, 9.554, 18.198], [7.446, 1.867, 23.293], [0.626, 5.9, 19.588], [7.445, 8.584, 21.909], [2.195, 0.568, 23.662], [3.945, 1.863, 23.294], [5.918, 6.082, 15.731], [2.12, 9.86, 20.024], [9.089, 3.676, 16.361], [9.406, 3.45, 18.442], [6.11, 6.724, 13.824], [8.418, 8.675, 16.308], [3.036, 4.625, 12.032], [3.668, 9.988, 14.818], [1.784, 3.01, 15.627], [2.465, 9.207, 15.982], [7.706, 8.695, 14.256], [3.907, 2.313, 16.783], [4.092, 3.02, 15.067], [7.758, 7.647, 18.806], [5.521, 7.743, 16.624], [7.88, 5.398, 15.574], [0.256, 1.954, 13.546], [4.682, 8.365, 10.447], [8.534, 4.797, 16.487], [6.49, 1.396, 14.842], [0.708, 8.565, 15.178], [0.222, 2.199, 17.95], [6.17, 5.216, 17.621], [2.401, 1.803, 19.181], [8.233, 1.185, 14.208], [3.302, 6.216, 12.736], [8.586, 8.276, 15.129]]}, "run_times": ["melt and quench of 2 cells with the learned potential PET-MAD, 64 runs (168 atoms): 2,254 to 6,858 s each on 4 vCPUs (AMD EPYC, Intel Xeon).", "r²SCAN relaxation, 124 runs (168 atoms): 97 to 1,110 s each on 16 vCPUs (AMD EPYC, Intel Xeon).", "HSE06 single point, 4 runs (168 atoms): 434 to 783 s each on 16 vCPUs (AMD EPYC, Intel Xeon)."]}